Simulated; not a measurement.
{"formula": "C10H6N4O5Zn", "space_group": "P-1", "property": "band gap under pressure", "method": {"name": "r²SCAN+rVV10, from cells of slightly less and more volume with the shape and atoms relaxed, at 0 K", "program": "dft", "known_error": "In our tests of r²SCAN on nine mostly stiff crystals without moments, the gap's dE/d ln V was on average 1.0 eV from the measured one and its dE/dP 7 meV per GPa, though a soft crystal's error per GPa can be many times that."}, "notes": ["Its molecules, chains or layers are only weakly bound to one another, so the modulus, and any slope per GPa, is rough.", "The remaining notes are on the crystal's structure and ground state.", "The gap in r²SCAN+rVV10 is typically 20 to 30% too narrow, by our tests."], "caution": "Some of these results are doubtful; see the notes after them.", "structure": {"cell": {"a": 7.126, "b": 7.85, "c": 9.744, "alpha": 111.59, "beta": 107.33, "gamma": 92.09}, "sites": [["Zn", "2i", 0.0492, 0.3473, 0.1054], ["C", "2i", 0.0339, 0.1191, 0.4295], ["C", "2i", 0.0771, 0.2435, 0.3587], ["C", "2i", 0.0887, 0.0523, 0.6612], ["C", "2i", 0.1228, 0.1719, 0.5926], ["C", "2i", 0.2234, 0.7403, 0.212], ["C", "2i", 0.2484, 0.3536, 0.6853], ["C", "2i", 0.3702, 0.8685, 0.3592], ["C", "2i", 0.3966, 0.8411, 0.4964], ["C", "2i", 0.4519, 0.0443, 0.2147], ["C", "2i", 0.4749, 0.027, 0.3626], ["O", "2i", -0.0031, 0.8101, 0.7926], ["O", "2i", 0.1076, 0.6124, 0.2111], ["O", "2i", 0.2724, 0.2931, 0.0242], ["O", "2i", 0.3363, 0.4205, 0.8305], ["O", "2i", 0.4504, 0.8286, 0.7974], ["N", "2i", 0.1915, 0.4055, 0.4443], ["N", "2i", 0.2001, 0.767, 0.082], ["N", "2i", 0.2681, 0.4532, 0.602], ["N", "2i", 0.3208, 0.9103, 0.0867], ["H", "2i", 0.1545, 0.0917, 0.7861], ["H", "2i", 0.303, 0.3509, 0.9549], ["H", "2i", 0.2989, 0.9128, -0.0209], ["H", "2i", 0.3135, 0.7186, 0.4902], ["H", "2i", 0.3454, 0.5856, 0.6637], ["H", "2i", 0.3962, 0.2723, 0.0892]], "relaxed_in": "r²SCAN+rVV10", "starting_structure": "a measured one from the Crystallography Open Database"}, "values": {"gap_slope_with_pressure_meV_per_GPa": -26.5, "gap_slope_with_log_volume_eV": 0.59, "least_direct_gap_slope_with_log_volume_eV": 0.59, "hydrostatic_bulk_modulus_GPa": 22.4}, "ground_state": {"method": "r²SCAN+rVV10", "program": "dft", "energy_above_hull_meV_per_atom": 207, "band_gap_eV": 1.89, "magnetic_order": "none"}, "notes_on_the_results": {"notes": ["With 2% less and more volume (steps of 0.02 in ln V), and the shape and atoms relaxed, the pressure changes by +0.49 and −0.40 GPa, which is a bulk modulus of 22.4 GPa. Each 1% of volume changes a by 0.69%, b by 0.35% and c by 0.05%, and the angles too.", "The r²SCAN+rVV10 gap changes by −12 meV when squeezed and by +12 meV when stretched, so dE/d ln V is 0.59 eV and dE/dP is −26.5 meV per GPa.", "The gap stays direct, so the least direct gap has nearly the same slope.", "A slope of under 1 eV in the volume is within the method's error, so even its sign is unsure."]}, "run_times": {"this_property": ["r²SCAN+rVV10 relaxation in a fixed cell, 11 runs (52 atoms, 96 k-points): from 37 s (1 step) to 97 s (8 steps) on 16 vCPUs, summing to 12 min.", "r²SCAN+rVV10 single point with band energies, 3 runs (52 atoms, 36 k-points): from 17 s (bands at 52 k-points) to 26 s (bands at 79 k-points) on 16 vCPUs (AMD EPYC), summing to 62 s.", "Together these used 3.4 vCPU-hours."]}}